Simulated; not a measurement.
{"formula": "Ca2ZrO4", "space_group": "Pbam", "property": "lattice thermal conductivity", "of": {"temperature_K": 300}, "method": {"name": "the phonons' Boltzmann equation with three-phonon, four-phonon and isotope scattering, and wave-like tunnelling between branches, on forces from r²SCAN", "program": "The DFT code, phono3py 4.13 and FourPhonon 1.3, with our own scripts for the force constants", "known_error": "In our test of r²SCAN near 300 K on 44 crystals that are bonded in three dimensions, it lay typically 13% above single crystals' measured values and 50% above polycrystals', and one in ten was off by a factor of 2."}, "notes": ["The crystal is taken as perfectly ordered, and any mixing of its elements on one kind of site, as in a solid solution, would usually lower the conductivity, and greatly if their masses differ widely.", "The conductivity is a mean over directions, for the perfect lattice as it is at 0 K, whether or not that survives to this temperature.", "The force constants were fitted to the forces in 100 randomly displaced supercells, with Born charges found by perturbation theory with r²SCAN.", "The strongest bonds set the cubic forces' share, which says little of a loosely held atom.", "The carriers' medians are weighted by the heat that each mode carries, and that of the free path needn't be the product of the other two. These medians follow whichever modes still carry the heat, so more scattering can raise them.", "The carriers' speed along a direction is only its part that way, and the figures that name no direction are of the mean.", "Branches are counted from the lowest at each wavevector.", "The phonons' mesh has 585 wavevectors, and a listed mode's share of the heat is that of all its equivalent wavevectors together. The modes nearest Γ also stand for the longer waves that the mesh misses, so their shares, and those of the lowest frequencies, depend on the mesh.", "Tunnelling between branches is in the conductivity, and is left out of the shares of the heat and of the medians. Tunnelling isn't calculated again for any figure in grains, with one isotope or without four-phonon scattering.", "The grains' walls are taken to scatter every phonon.", "Wavevectors q are in the reciprocal axes of the conventional cell.", "The remaining notes are on the crystal's structure and ground state.", "The gap in r²SCAN is typically 20 to 30% too narrow, by our tests."], "caution": "The crystal's structure or ground state is in some doubt; see the notes after the results.", "values": {"conductivity_W_per_m_K": 8.9, "conductivity_by_axis_W_per_m_K": {"a": 6.8, "b": 6.4, "c": 13}, "isotopically_pure_conductivity_W_per_m_K": 9.0, "conductivity_in_100_nm_grains_W_per_m_K": 6.2, "lattice_thermal_diffusivity_mm2_per_s": 3.5, "isochoric_heat_capacity_MJ_per_m3_K": 2.51, "heat_carriers": {"median_free_path_nm": 26, "median_speed_km_per_s": 3.8, "median_lifetime_ps": 6.1, "percent_of_heat_capacity_that_carries_half_the_heat": 1.2}, "heat_carriers_along_the_best_direction": {"median_speed_km_per_s": 3.4, "median_lifetime_ps": 3.9, "percent_of_heat_capacity_that_carries_half_the_heat": 1.4}, "heat_carriers_along_the_worst_direction": {"median_speed_km_per_s": 2.8, "median_lifetime_ps": 9.9, "percent_of_heat_capacity_that_carries_half_the_heat": 0.36}, "frequency_below_which_heat_is_carried_cm-1": {"50%": 89, "90%": 249}, "percent_of_heat_by_frequency_cm-1": {"0 to 50": 18, "50 to 100": 36, "100 to 150": 16, "150 to 200": 11, "200 to 250": 9, "250 to 300": 3, "300 to 350": 3, "over 350": 4}, "percent_of_heat_by_branch": {"1": 15, "2": 23, "3": 19, "4": 5, "5": 7, "6": 3, "7 to 42": 28}, "modes_that_carry_the_most_heat": [{"branch": 3, "at": "q = (0, 0, 1/13)", "equivalent_wavevectors": 2, "frequency_cm-1": 65, "speed_km_per_s": 8.2, "lifetime_ps": 27, "percent_of_heat": 3.5}, {"branch": 3, "at": "q = (1/9, 0, 0)", "equivalent_wavevectors": 2, "frequency_cm-1": 50, "speed_km_per_s": 7.7, "lifetime_ps": 32, "percent_of_heat": 2.8}, {"branch": 2, "at": "q = (1/9, 0, 1/13)", "equivalent_wavevectors": 4, "frequency_cm-1": 50, "speed_km_per_s": 5.0, "lifetime_ps": 37, "percent_of_heat": 2.8}, {"branch": 2, "at": "q = (0, 1/5, 0)", "equivalent_wavevectors": 2, "frequency_cm-1": 31, "speed_km_per_s": 4.5, "lifetime_ps": 73, "percent_of_heat": 2.3}, {"branch": 2, "at": "q = (1/9, 1/5, 1/13)", "equivalent_wavevectors": 8, "frequency_cm-1": 58, "speed_km_per_s": 4.7, "lifetime_ps": 20, "percent_of_heat": 2.3}, {"branch": 2, "at": "q = (0, 1/5, 1/13)", "equivalent_wavevectors": 4, "frequency_cm-1": 42, "speed_km_per_s": 4.0, "lifetime_ps": 46, "percent_of_heat": 2.2}, {"branch": 1, "at": "q = (1/9, 1/5, 0)", "equivalent_wavevectors": 4, "frequency_cm-1": 37, "speed_km_per_s": 3.8, "lifetime_ps": 54, "percent_of_heat": 2.1}, {"branch": 3, "at": "q = (0, 1/5, 0)", "equivalent_wavevectors": 2, "frequency_cm-1": 44, "speed_km_per_s": 6.4, "lifetime_ps": 32, "percent_of_heat": 2.1}], "heat_capacity_weighted_anharmonic_linewidth_percent_of_frequency": 2.0, "cubic_forces_at_classical_thermal_displacements_percent_of_harmonic": 16, "four_phonon_percent_of_heat_carrying_phonons_scattering": 6, "tunnelling_percent_of_conductivity": 5}, "structure": {"cell": {"a": 5.716, "b": 9.854, "c": 3.289}, "sites": [["Ca", "4g", 0.0667, 0.3197, 0], ["Zr", "2b", 0, 0, 0.5], ["O", "4g", 0.2293, 0.0439, 0], ["O", "4h", 0.1389, 0.8055, 0.5]], "relaxed_in": "r²SCAN", "starting_structure": "a calculated one from the Open Quantum Materials Database"}, "ground_state": {"method": "r²SCAN", "program": "dft", "energy_above_hull_meV_per_atom": 0, "magnetic_order": "none"}, "notes_on_the_results": {"notes": ["The conductivity would be 6% higher without four-phonon scattering, and 1% lower in the relaxation-time approximation.", "Our own correction for the longest sound waves, which phono3py's mesh samples poorly, gives 13% of the conductivity.", "A separate calculation of its harmonic spectrum, by frozen waves, found no imaginary mode at its own wavevectors.", "The remaining notes are on the crystal's structure and ground state.", "Learned potentials relaxed some other structures of this formula and put them higher, and DFT didn't calculate them, so one may still be lower."]}, "run_times": {"this_property": ["Drawing of randomly displaced supercells: 2 s on 4 vCPUs (Intel Xeon).", "r²SCAN single point, 26 runs: from 9 s (70 atoms, 2 k-points) to 24 s (42 atoms, 8 k-points) on 4 vCPUs (AMD EPYC), summing to 7.4 min.", "r²SCAN single point, 78 runs: from 5 s (70 atoms, 4 k-points) to 22 s (70 atoms, 12 k-points) on 16 vCPUs, summing to 15 min.", "r²SCAN DFPT permittivity and Born charges with their ground state (14 atoms, 60 k-points, further k-points of its own for the field's response): 9 s on 16 vCPUs (AMD EPYC).", "phono3py and FourPhonon, phonon Boltzmann transport with three-phonon scattering and randomly sampled four-phonon processes, after a fit of force constants to given forces (14 atoms, 585 three-phonon q-points): 4.1 min on 16 vCPUs (AMD EPYC).", "Together these used 5.6 vCPU-hours."]}}